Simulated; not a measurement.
{"material": "Fe(110) on TaC(001) (rock salt structure)", "family": "metal films on conducting carbides and nitrides", "design": {"metal": "Fe(110)", "substrate": "TaC(001)"}, "interface": "Fe(110) on TaC(001) (rock salt structure)", "metal_structure": "bcc", "model": "A clean film on a clean face, at 0 K. It is strained to a common cell with at least six of its atoms to a layer, and never to a smaller one or a multiple of that, even where the two lattices match, so it usually meets the face at many different sites. The work of adhesion is the work to part them, or twice the metal's surface energy if that is less. The contact angle follows from it by the Young–Dupré equation.", "method": "r²SCAN+rVV10 with PAW at 450 eV, in the DFT code. The learned potential PET-MAD searched for the face's reconstruction and the film's placing, and DFT relaxed the lowest that it found, with the ceramic's lower half held and the film's outer layers rigid. There is no dipole correction. Each material's crystal and surface energy, and an insulator's band edges, were calculated once beforehand, and aren't among this design's timed runs.", "check_against_measurements": {"summary": "The work of adhesion was compared with published wetting, mostly read at second hand (Samsonov 1980, Xiao 1996, Nicholas 1998, Frage 2002, and others). Nearly all is of liquid drops, whose works were divided by 0.78, the median ratio of the liquids' measured tensions to the calculated surface energies. Only six pairs on these crystals were scored, too few for a verdict. Changes between Ag, Cu, Co and Ni on TiN were 0.89 J/m² off, against 1.68 for predicting none. The one change of substrate was 2.7 J/m² off, against a single doubtful angle for Co on ZrN, so the least change is supported only for a change of metal. On TiN and TiC, Ag, Cu, Co and Sn came out 0.5 to 1.2 J/m² too high. Pairs that reacted in the laboratory or were disputed were left out, though some are allowed here, such as Co on TiC. The angle was not scored, and the height is unchecked. Those six are all on the rock salt structure. Two that were found later, Cu on Mo₂C and Ag on Ti₂SnC, were missed by 0.1 and 0.2 J/m². The second was calculated to wet fully, so its value is just twice silver's surface energy. The other structures are unchecked, as are films of Sb, Bi and compounds.", "properties": {"work of adhesion": {"bar": "missed, with an error in a change of 1.30 J/m² where at most 0.45 was allowed, on 4 independent changes where 8 were needed", "least_change_taken_as_resolved": "1.5 J/m²"}}}, "warnings": ["PET-MAD has no spin and distorts iron films, so this placing is little better than random. A defect left in the film can lower the work by about 0.25 J/m².", "The pair was screened for reactions by a potential with no spin, which can miss this metal's."], "work_of_adhesion_J_per_m2": 3.4, "work_to_part_J_per_m2": 3.4, "work_to_part_before_sides_relax_J_per_m2": 4.04, "work_to_part_by_PET_MAD_J_per_m2": 3.61, "given_back_as_sides_relax_J_per_m2": {"film": 0.31, "ceramic": 0.33}, "contact_angle_degrees": 79, "metal_surface_energy_J_per_m2": 2.84, "ceramic_surface_energy_mean_of_both_faces_J_per_m2": 2.14, "first_layer_above_highest_ceramic_atom_angstrom": 2.04, "first_layer_to_nearest_ceramic_atom": {"Fe–C": {"least_angstrom": 2.06, "mean_angstrom": 2.43, "film_atoms": 10, "film_atoms_near_the_least": 8, "near_means_within_angstrom": 0.35}, "Fe–Ta": {"least_angstrom": 2.53, "mean_angstrom": 2.67, "film_atoms": 10, "film_atoms_near_the_least": 10, "near_means_within_angstrom": 0.35}}, "in_the_top_angstrom_of_a_cell_of_the_bare_face": "1 C and 1 Ta", "area_angstrom2": 59.5, "film_principal_strains": [0.0467, -0.0132], "angle_as_laid_between_film_shortest_in_plane_bond_and_face_shortest_repeat_degrees": 7.1, "k_mesh": [4, 3, 1], "structure_relaxed_by_PET_MAD": {"cell_angstrom": [[3.15, 6.299, 0.0], [-6.299, 6.299, 0.0], [0.0, 0.0, 25.445]], "elements": ["C", "C", "C", "C", "C", "C", "Ta", "Ta", "Ta", "Ta", "Ta", "Ta", "C", "C", "C", "C", "C", "C", "Ta", "Ta", "Ta", "Ta", "Ta", "Ta", "C", "C", "C", "C", "C", "C", "Ta", "Ta", "Ta", "Ta", "Ta", "Ta", "C", "C", "C", "C", "C", "C", "Ta", "Ta", "Ta", "Ta", "Ta", "Ta", "Fe", "Fe", "Fe", "Fe", "Fe", "Fe", "Fe", "Fe", "Fe", "Fe", "Fe", "Fe", "Fe", "Fe", "Fe", "Fe", "Fe", "Fe", "Fe", "Fe", "Fe", "Fe", "Fe", "Fe", "Fe", "Fe", "Fe", "Fe", "Fe", "Fe", "Fe", "Fe", "Fe", "Fe", "Fe", "Fe", "Fe", "Fe", "Fe", "Fe"], "positions_angstrom": [[-1.576, 4.724, 5.5], [-1.576, 7.873, 5.5], [-1.576, 11.023, 5.5], [-4.726, 7.873, 5.5], [1.574, 4.724, 5.5], [1.574, 7.873, 5.5], [-0.001, 9.448, 5.703], [-3.15, 6.298, 5.703], [-3.15, 9.448, 5.703], [3.149, 6.298, 5.703], [-0.001, 3.149, 5.703], [-0.001, 6.298, 5.703], [-3.15, 3.15, 7.799], [-3.15, 6.299, 7.799], [-3.15, 9.449, 7.799], [0.0, 0.0, 7.799], [0.0, 3.15, 7.799], [0.0, 6.299, 7.799], [-1.575, 4.724, 7.799], [-1.575, 7.874, 7.799], [-4.724, 4.724, 7.799], [-4.724, 7.874, 7.799], [1.575, 4.724, 7.799], [-1.575, 1.575, 7.799], [-1.574, 4.724, 9.992], [-1.577, 7.876, 10.036], [-4.715, 4.718, 10.006], [-4.726, 7.875, 9.969], [1.568, 4.73, 10.099], [-1.561, 1.572, 10.062], [-3.136, 3.119, 10.028], [-3.14, 6.302, 10.022], [-3.169, 9.479, 10.03], [-0.033, -0.021, 10.017], [0.014, 3.172, 10.021], [0.027, 6.293, 10.02], [0.004, 9.41, 12.251], [-3.156, 6.295, 12.474], [-3.139, 9.489, 12.233], [3.188, 6.298, 12.228], [0.004, 3.163, 12.463], [-0.015, 6.304, 12.258], [-1.566, 4.764, 12.129], [-1.591, 7.876, 12.215], [-1.551, 10.99, 12.149], [-4.725, 7.856, 12.091], [1.594, 4.762, 12.44], [1.582, 7.892, 12.274], [-4.284, 16.182, 14.274], [-4.633, 13.656, 14.699], [-4.749, 11.208, 14.931], [-2.095, 15.238, 14.248], [-6.297, 17.749, 14.225], [-6.552, 15.273, 14.152], [-6.922, 12.559, 14.157], [-2.509, 12.64, 14.087], [-9.155, 16.092, 14.141], [-6.495, 20.049, 14.21], [-3.002, 16.348, 16.183], [-2.891, 13.965, 16.106], [-3.035, 11.5, 16.142], [-3.819, 8.904, 16.099], [-4.935, 17.729, 16.072], [-5.334, 15.237, 16.178], [-5.892, 12.668, 16.229], [-7.202, 18.964, 16.091], [-7.44, 16.465, 16.013], [-7.855, 14.018, 15.954], [-4.39, 16.473, 17.926], [-4.705, 13.954, 17.926], [-5.02, 11.434, 17.926], [-2.185, 15.213, 17.926], [-6.594, 17.733, 17.926], [-6.909, 15.213, 17.926], [-7.224, 12.694, 17.926], [-2.5, 12.694, 17.926], [-9.114, 16.473, 17.926], [-6.279, 20.253, 17.926], [-3.13, 17.103, 19.945], [-3.445, 14.583, 19.945], [-3.76, 12.064, 19.945], [-4.075, 9.544, 19.945], [-5.334, 18.363, 19.945], [-5.65, 15.843, 19.945], [-5.964, 13.324, 19.945], [-7.539, 19.623, 19.945], [-7.854, 17.103, 19.945], [-8.169, 14.583, 19.945]]}, "structure_relaxed_by_DFT": {"cell_angstrom": [[3.15, 6.299, 0.0], [-6.299, 6.299, 0.0], [0.0, 0.0, 25.445]], "elements": ["C", "C", "C", "C", "C", "C", "Ta", "Ta", "Ta", "Ta", "Ta", "Ta", "C", "C", "C", "C", "C", "C", "Ta", "Ta", "Ta", "Ta", "Ta", "Ta", "C", "C", "C", "C", "C", "C", "Ta", "Ta", "Ta", "Ta", "Ta", "Ta", "C", "C", "C", "C", "C", "C", "Ta", "Ta", "Ta", "Ta", "Ta", "Ta", "Fe", "Fe", "Fe", "Fe", "Fe", "Fe", "Fe", "Fe", "Fe", "Fe", "Fe", "Fe", "Fe", "Fe", "Fe", "Fe", "Fe", "Fe", "Fe", "Fe", "Fe", "Fe", "Fe", "Fe", "Fe", "Fe", "Fe", "Fe", "Fe", "Fe", "Fe", "Fe", "Fe", "Fe", "Fe", "Fe", "Fe", "Fe", "Fe", "Fe"], "positions_angstrom": [[-1.576, 4.724, 5.5], [-1.576, 7.873, 5.5], [-1.576, 11.023, 5.5], [-4.726, 7.873, 5.5], [1.574, 4.724, 5.5], [1.574, 7.873, 5.5], [-0.001, 9.448, 5.703], [-3.15, 6.298, 5.703], [-3.15, 9.448, 5.703], [3.149, 6.298, 5.703], [-0.001, 3.149, 5.703], [-0.001, 6.298, 5.703], [-3.15, 3.15, 7.799], [-3.15, 6.299, 7.799], [-3.15, 9.449, 7.799], [0.0, 0.0, 7.799], [0.0, 3.15, 7.799], [0.0, 6.299, 7.799], [-1.575, 4.724, 7.799], [-1.575, 7.874, 7.799], [-4.724, 4.724, 7.799], [-4.724, 7.874, 7.799], [1.575, 4.724, 7.799], [-1.575, 1.575, 7.799], [-1.571, 4.722, 10.015], [-1.573, 7.873, 10.007], [-4.725, 4.726, 10.007], [-4.726, 7.877, 10.016], [1.571, 4.726, 10.086], [-1.57, 1.574, 10.085], [-3.137, 3.129, 9.986], [-3.148, 6.3, 9.963], [-3.161, 9.468, 9.984], [-0.014, 0.008, 10.0], [0.001, 3.15, 9.997], [0.016, 6.292, 10.0], [-0.012, 9.418, 12.244], [-3.148, 6.299, 12.404], [-3.135, 9.479, 12.241], [3.192, 6.305, 12.235], [0.001, 3.15, 12.392], [-0.04, 6.293, 12.234], [-1.609, 4.736, 12.151], [-1.578, 7.894, 12.146], [-1.571, 11.003, 12.145], [-4.688, 7.863, 12.152], [1.559, 4.72, 12.309], [1.595, 7.877, 12.307], [-4.152, 16.371, 14.472], [-4.606, 13.862, 14.818], [-4.833, 11.325, 14.819], [-2.142, 15.124, 14.478], [-6.433, 17.705, 14.402], [-6.654, 15.265, 14.303], [-6.807, 12.626, 14.236], [-2.634, 12.562, 14.238], [-9.084, 16.222, 14.31], [-6.156, 20.074, 14.401], [-3.018, 16.963, 16.572], [-3.256, 14.49, 16.57], [-3.544, 11.966, 16.579], [-3.9, 9.414, 16.488], [-5.17, 18.265, 16.405], [-5.524, 15.748, 16.482], [-5.867, 13.189, 16.588], [-7.395, 19.497, 16.406], [-7.711, 16.984, 16.407], [-8.012, 14.481, 16.404], [-4.227, 16.337, 18.522], [-4.542, 13.817, 18.522], [-4.857, 11.297, 18.522], [-2.023, 15.077, 18.522], [-6.432, 17.597, 18.522], [-6.747, 15.077, 18.522], [-7.062, 12.557, 18.522], [-2.338, 12.557, 18.522], [-8.952, 16.337, 18.522], [-6.117, 20.116, 18.522], [-2.968, 16.967, 20.541], [-3.282, 14.447, 20.541], [-3.597, 11.927, 20.541], [-3.912, 9.408, 20.541], [-5.172, 18.227, 20.541], [-5.487, 15.707, 20.541], [-5.802, 13.187, 20.541], [-7.377, 19.486, 20.541], [-7.692, 16.967, 20.541], [-8.007, 14.447, 20.541]]}, "run_times": ["search of a film's placings with PET-MAD (88 atoms): 95 s on 16 vCPUs (AMD EPYC).", "r²SCAN+rVV10 relaxation of a slab, 6 runs (40 to 88 atoms): 25 to 1,441 s each on 16 vCPUs (AMD EPYC, Intel Xeon)."]}